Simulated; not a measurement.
{"what": "Modifying a surface, as before an etch: added Cl, on bare Cu(111)", "coverage": "1 Cl atom in the cell, which is 1.5 per nm², or 1/12 for each (1×1) cell of the unreconstructed face", "series": "The coverage changes, through 1, 3, 4, 6, 9 and 12 in the cell.", "method": "Plane-wave PAW DFT in our DFT code, with a smooth cutoff centred on 570 eV, a shifted 4×4 mesh, a dipole correction, and Gaussian smearing of 0.2 eV, extrapolated to zero. Slabs and gases were relaxed in r²SCAN+rVV10. RPBE and rev-vdW-DF2 are single points on the r²SCAN+rVV10 structures and lattice, and of those only rev-vdW-DF2 has dispersion. The cell keeps the untreated lattice, so a modified layer can be strained. Energies have no zero-point, thermal or spin–orbit terms, and none is a barrier. Each slab's energy had a search for lower electronic states, spin-polarised ones included. Each gas is the lowest of a few shapes, in each functional's own lowest spin, which needn't be the measured ground state.", "starting_surface": "Cu₆₀, over 65.9 Å². The slab was cut from the bulk crystal, with 5 atomic layers. The lowest 2 are held at the bulk's places.", "search": "Basin hopping with short anneals, on the learned potentials PET-MAD-XS and PET-MAD-S (1.6), which have no spin, tried 7,820 structures, with the added atoms on the surface, in its bonds and beneath it. The lowest structures with other added elements were also tried here, first on a learned potential. The surface's own atoms could move, but none was added or lost. A structure didn't count if a molecule had come off, if two like added atoms had bonded, if one lay among the held atoms, or if it stood over 6 Å above the starting top. DFT calculated 4 of them and relaxed 3, with PET-MAD-S choosing the optimiser's steps. DFT ranked them without spin, apart from the few that had a search for lower states. The lowest in this cell needn't be the real surface's form, nor one that it can reach.", "known_errors": "This kind's check against measurements passed for structures, and missed for energies and levels. In r²SCAN+rVV10, 25 bond lengths of adatoms on metals, Si and Ge were off by a mean 1.3% (0.03 Å), and the commonest site was right in all 30 layers, though for I on Ni(100) the lowest structure was a rebuilt one, and not the measured overlayer. It overbound H, O, Cl and I on metals by a mean 12% of the bond to the free atom (0.41 eV in 14 cases, against a mark of 8%), and by 28% in the four with a halogen. On those 14, rev-vdW-DF2 erred by 12% and RPBE by 5%. They take the lowest calculated coverage, which can be below the measured one. In r²SCAN+rVV10, eight changes of a work function, ionisation energy or electron affinity were off by a mean 38% (0.51 eV, against a mark of 25%), and 11 of 12 measured signs were right. The largest error was 87% (2.6 eV), for O on diamond, where the search found a rebuilt layer that the real surface needn't have. Against nine measured enthalpies of reactions among main-group gases, the bare electronic energies were off by a mean 2% (0.16 eV) in r²SCAN+rVV10, 8% in RPBE, 5% in rev-vdW-DF2 and 2% in HSE06. Against four of tungsten's fluorides, which also lack spin–orbit coupling, r²SCAN+rVV10 overbound by a mean 7% (0.9 eV). Removal energies haven't been checked against measurements, and aren't etch rates. They can jump by several eV between coverages, with how well the hole heals. Of about 1,600 whose remaining atoms another calculation also reached, a fifth were over 10% lower with the rest in its lowest known form. RPBE's removal energies can be far below the others'. In one test each on Si, TiN and HfO₂, relaxing the slabs in RPBE at its own volume raised them by 1, 5 and 19% (up to 0.65 eV), which closed under a fifth of that difference. A second search, twice as hard and from another seed, ended over 0.05 eV a cell above or below the first in 3 of 78 plain overlayers, and in 33 of 76 rebuilt layers. Those 33 differed by a median 3% of the mean reaction energy (0.04 eV), and four by over 10%. On the same structures and one k-point, VASP differed from our DFT code by a mean 0.7% in both 173 reaction energies (0.01 eV) and 100 removal energies (0.03 eV).", "lowest_structure_in_r²SCAN+rVV10": "The added atoms lie on the surface, and break none of its back bonds.", "reaction_energies_eV (negative is downhill)": [{"reaction": "1/2 Cl₂(g) → Cl(surface)", "mean_from_the_starting_surface": {"r²SCAN+rVV10": -2.3, "RPBE": -1.46, "rev-vdW-DF2": -1.91}, "methods_on_its_sign": "they agree"}, {"reaction": "Cl(g) → Cl(surface)", "mean_from_the_starting_surface": {"r²SCAN+rVV10": -3.61, "RPBE": -2.75, "rev-vdW-DF2": -3.33}, "methods_on_its_sign": "they agree"}, {"reaction": "HCl(g) → Cl(surface) + 1/2 H₂(g)", "mean_from_the_starting_surface": {"r²SCAN+rVV10": -1.34, "RPBE": -0.55, "rev-vdW-DF2": -1.05}, "methods_on_its_sign": "they agree"}], "taking_off_an_atom": {"about": "The energy to take one atom of the surface into the gas, alone or with ligands from within 5 Å. PET-MAD-S ranked up to 12 unlike atoms that have enough within that reach, mostly with only their own and the nearest others, and DFT relaxed what the easiest of those left behind. That had no further search, so each value is an upper bound on its reaction's energy in this cell. A lone atom was taken from a modified site. Bonds and moves are net changes, since a like atom can drop into the hole. Only these products were tried.", "from_this_surface": [{"leaves_as": "Cu(g)", "its_unpaired_electrons_in_r²SCAN+rVV10": 1, "energy_eV": {"r²SCAN+rVV10": 4.85, "RPBE": 3.49, "rev-vdW-DF2": 4.17}, "methods_on_the_sign": "they agree", "bonds_cut": {"Cu–Cu": 9, "Cu–Cl": 1}, "atoms_tried": 1, "largest_move_of_the_rest_Å": 0.34}, {"leaves_as": "CuCl(g)", "its_unpaired_electrons_in_r²SCAN+rVV10": 0, "energy_eV": {"r²SCAN+rVV10": 4.76, "RPBE": 2.93, "rev-vdW-DF2": 3.95}, "methods_on_the_sign": "they agree", "bonds_cut": {"Cu–Cu": 9, "Cu–Cl": 2}, "its_ligands": "It had 1 of its 1 ligand already.", "atoms_tried": 3, "largest_move_of_the_rest_Å": 0.09}], "from_the_starting_surface": [{"leaves_as": "Cu(g)", "its_unpaired_electrons_in_r²SCAN+rVV10": 1, "energy_eV": {"r²SCAN+rVV10": 5.08, "RPBE": 3.77, "rev-vdW-DF2": 4.41}, "methods_on_the_sign": "they agree", "bonds_cut": {"Cu–Cu": 9}, "atoms_tried": 1, "largest_move_of_the_rest_Å": 0.04}]}, "the_modified_layer": {"about": "All in r²SCAN+rVV10, as means over each group. For the surface's own atoms, two numbers are the values before and after the modification. Bonds are judged by distance. A back bond joins two of the starting surface's atoms, other than H and terminal groups, and counts as broken once it's 25% longer or another atom has gone into it. ICOHP (more negative for a stronger covalent bond, and not a bond energy) and the bond order ICOBI come from our DFT code's own, still provisional projection, and compare only between bonds of the same elements. Bader's charges are left out where their basins are in doubt. Löwdin's depend on the projection, and show only trends.", "added_atoms": [{"atoms": "1 Cl, bonded to 3 Cu, in an fcc hollow", "height_over_those_Å": 1.81, "Bader_charge_e": -0.55, "Löwdin_charge_e": -0.48, "Cl–Cu": {"length_Å": 2.354, "ICOHP_eV": -1.24, "ICOBI": 0.16}}], "lowest_and_highest_added_atom_over_the_starting_top_Å": [1.85, 1.85], "mean_distance_to_the_nearest_like_added_atom_Å": {"Cl": 8.72}, "the_surface's_atoms": [{"atoms": "3 Cu, bonded to 1 Cl of the added atoms", "rise_Å": 0.05, "Bader_charge_e": [-0.03, 0.14], "change_of_Löwdin_charge_e": 0.15, "back_bonds_an_atom": {"before": 9.0, "kept": 9.0}, "kept_back_bonds": {"to": "Cu", "length_Å": [2.513, 2.54], "ICOHP_eV": [-0.86, -0.79], "ICOBI": [0.123, 0.112]}}], "broken_back_bonds_in_the_cell": 0}, "levels_eV": {"work_function_before_and_after": {"r²SCAN+rVV10": [4.95, 5.02], "RPBE": [4.66, 4.75], "rev-vdW-DF2": [5.06, 5.14]}, "its_change": {"r²SCAN+rVV10": 0.07, "RPBE": 0.09, "rev-vdW-DF2": 0.08}}, "other_structures": {"others_that_r²SCAN+rVV10_relaxed_to_within_0.01_to_0.2_eV_a_cell": 2, "some_with_other_sites_or_bonds (which needn't be the next lowest)": [{"r²SCAN+rVV10_energy_above_this_one_eV_a_cell": 0.01, "added_atoms": "1 Cl bonded to 3 Cu, in an hcp hollow. Broken bonds of the surface's own: 0."}, {"r²SCAN+rVV10_energy_above_this_one_eV_a_cell": 0.16, "added_atoms": "1 Cl bonded to 3 Cu. Broken bonds of the surface's own: 20. New ones: 20."}]}, "structure": {"about": "Relaxed in r²SCAN+rVV10, in Cartesian Å, and without its 36 deepest atoms.", "cell": [[8.721, 0.0, 0.0], [-4.36, 7.553, 0.0], [0.0, 0.0, 28.0]], "added": ["Cl 0.00 2.51 12.05"], "others": ["Cu 7.96 1.21 10.24", "Cu 1.50 2.52 10.24", "Cu -0.76 3.82 10.24", "Cu 1.44 7.55 10.18", "Cu 3.64 6.28 10.18", "Cu -0.73 6.30 10.18", "Cu 3.64 3.78 10.18", "Cu 3.64 1.25 10.18", "Cu 5.80 5.04 10.18", "Cu 1.47 5.06 10.16", "Cu -2.89 7.52 10.16", "Cu 5.77 2.52 10.16", "Cu 7.27 0.01 8.18", "Cu 2.88 2.51 8.18", "Cu -1.45 5.01 8.18", "Cu 0.72 3.76 8.17", "Cu 0.72 1.26 8.17", "Cu -1.45 2.51 8.17", "Cu 2.90 5.03 8.14", "Cu 0.72 6.29 8.14", "Cu -1.46 7.55 8.14", "Cu 5.09 1.25 8.14", "Cu 5.08 3.77 8.14", "Cu 5.08 6.29 8.14"]}, "run_times": ["r²SCAN+rVV10 relaxation of the starting surface in our DFT code, with other functionals' single points (60 atoms): 831 s on 16 vCPUs (AMD EPYC).", "r²SCAN+rVV10 relaxations of a gas in our DFT code, with other functionals' single points, 6 runs (1 to 2 atoms): 29 to 339 s each on 8 vCPUs (AMD EPYC).", "relaxations with the treatment undone, on the learned potential PET-MAD-S (1.6): 25 s on 32 vCPUs (AMD EPYC).", "r²SCAN+rVV10 relaxations of the surfaces that products leave behind, in our DFT code, with other functionals' single points, 2 runs (59 atoms): 465 to 1,712 s each on 32 vCPUs (AMD EPYC).", "basin hopping on the learned potentials PET-MAD-XS and PET-MAD-S (1.6), 2 runs (61 atoms): 562 to 693 s each on 16 vCPUs (AMD EPYC).", "r²SCAN+rVV10 relaxations of a coverage's candidates in our DFT code, with other functionals' single points (61 atoms): 1,676 s on 32 vCPUs (AMD EPYC).", "relaxations with a learned potential, and not DFT (61 atoms): 1 s on one shared H100."]}